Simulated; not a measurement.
{"formula": "Ba2NiWO6", "space_group": "Fm-3m", "property": "relaxed structure and ground state", "method": {"name": "BLYP", "program": "dft", "in_general": "The crystal is relaxed with density functional theory in a plane-wave PAW code, using BLYP, a GGA functional, with spin. DFT starts from a learned potential's guess (PET-MAD or PET-OMat) where that lies near the starting structure, and from the starting structure too where the guess goes far. A few collinear magnetic orders are tried wherever a moment survives, and the relaxation keeps the starting symmetry unless such an order lowers it. All this is at 0 K, for perfectly ordered crystals, without zero-point energy, spin–orbit coupling, a Hubbard U or long-range dispersion forces."}, "values": {"volume_Å3_per_atom": 14.0, "density_g_per_cm3": 7.27, "formation_energy_eV_per_atom": -2.407, "band_gap_eV": 1.54, "least_direct_gap_eV": 1.56, "magnetic_order": "antiferromagnetic", "net_spin_moment_μB_per_formula_unit": 0.0, "largest_atomic_spin_moment_μB": 1.56}, "structure": {"cell": {"a": 8.242}, "sites": [["Ba", "8c", 0.25, 0.25, 0.25], ["Ni", "4a", 0, 0, 0], ["W", "4b", 0.5, 0.5, 0.5], ["O", "24e", 0.2623, 0, 0]], "relaxed_in": "BLYP", "starting_structure": "a measured one from the Crystallography Open Database", "before_relaxation": {"space_group": "Fm-3m", "cell": {"a": 8.064}, "sites": [["Ba", "8c", 0.25, 0.25, 0.25], ["Ni", "4a", 0, 0, 0], ["W", "4b", 0.5, 0.5, 0.5], ["O", "24e", 0.253, 0, 0]]}}, "measured": ["Measured at an unlisted temperature: a = 8.064 Å (Nomura and Kawakubo, Journal of the Physical Society of Japan 17, 1771, 1962; COD 1541639). The relaxed volume is 6.8% larger. In the measured cell, the relaxed fractional coordinates put every atom within 0.08 Å of its measured place. One Ni atom's 6 nearest O in the measured crystal lie at a mean of 2.04 Å, and in the relaxed one the same atoms lie at a mean of 2.16 Å. Either the calculation or the measurement may be at fault, since published coordinates are often much less sure than the cell."], "notes_on_the_results": {"notes": ["Relaxed Ba₂NiWO₆: space group Fm-3m, 10 atoms in the primitive cell, 14.00 Å³ per atom, 7.27 g/cm³", "Neighbours: Ba has 12 O at 2.92 Å [BaO₁₂ cuboctahedron]. Ni has 6 O at 2.16 Å [NiO₆ octahedron]. W has 6 O at 1.96 Å [WO₆ octahedron]. O has 1 W at 1.96 Å, 1 Ni at 2.16 Å (W–O–Ni 180°) and 4 Ba at 2.92 Å. The shortest Ba–Ni distance is 3.57 Å and Ba–W 3.57 Å.", "Formation energy: −2.407 eV per atom, from bcc Ba (space group Im-3m), ferromagnetic fcc Ni (space group Fm-3m), bcc W (space group Im-3m) and O₂ molecules.", "Magnetism: antiferromagnetic, with no net moment. Spins are opposed in half of the Ni–Ni pairs at 5.83 Å and in all at 8.24 Å. The spins form alternating (111) layers, 4.8 Å apart. The moments within atomic spheres, whose radii are about 0.4 of each atom's shortest bond and so grow with it, are Ni ±1.56, O ±0.04 μB.", "This is the lowest state found from four collinear starts. On the structure relaxed from parallel spins, rougher runs with fewer k-points give the states these energies in meV per Ni, by the share of Ni–Ni pairs that are opposed: this order (half at 5.83 Å), −40; 2/3 at 5.83 Å, −0.9; parallel, 0; no moments, +831. With the full k-points, and relaxed only where that promised a gain, this state lies 41 meV per Ni below parallel spins. Relaxing this order promised next to no gain, so its structure is the one to which the parallel start relaxed. In the list, the state at +831 is a metal.", "Band gap (BLYP): 1.54 eV, indirect. The least direct gap is 1.56 eV. That is in the zone of the magnetic cell, which is twice as large as the crystal's primitive cell and folds its bands."]}, "run_times": {"this_calculation": ["BLYP single point, 7 runs: from 5 s (10 atoms, 4×4×4 k-mesh, light settings) to 70 s (20 atoms, 196 k-points, spin-polarised) on 4 vCPUs (Intel Xeon), summing to 2.3 min.", "BLYP relaxation (10 atoms, 4×4×4 k-mesh, spin-polarised, 5 steps): 13 s on 4 vCPUs (Intel Xeon).", "BLYP single point with band energies, 3 runs (20 atoms, 196 k-points, spin-polarised): from 9 s (bands at 30 k-points) to 27 s (bands at 43 k-points) on 16 vCPUs, summing to 48 s.", "Together these used 23 vCPU-minutes."]}}